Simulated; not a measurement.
{"formula": "LiGdUF8", "space_group": "I-4", "property": "relaxed structure and formation energy", "method": {"name": "r²SCAN+U (U = 1 eV on uranium)", "program": "dft", "known_error": "On oxides and halides of Ce and uranium in our tests, it missed measured formation enthalpies by 0.04 eV per atom on average."}, "notes": ["A learned potential took the relaxation's first steps, and DFT finished it. No distortion of lower symmetry was looked for, except any that an order of spins or orbitals brings, so the crystal may be unstable against one.", "The values with spin–orbit coupling rest on a further run, with no atom moved and the spins started along c. All the others leave it out.", "The hull is built from a list of measured and predicted phases of these elements, in the same method. Most of those were relaxed by a learned potential and then loosely by DFT, which in a few left the potential's cell as it was.", "The energies of the metals with a U, and of O₂, F₂ and Cl₂, each have a shift that is fitted to measured formation enthalpies.", "In our tests on fluorides of Cr and Co, the method favoured the metal's higher valence by about 0.2 eV per metal atom, which bears on the energy above the hull.", "A label such as F1 counts that element's sites, in the structure's order.", "Our list of phases has no other structure of this formula, so none was compared.", "The moments on uranium are the spins alone, without the orbital moment, which opposes the spin and is usually as large or larger. The real moments on uranium, and their order, may be quite different, or they may vanish.", "Uranium has no stable isotope, so this crystal is radioactive.", "The formation energy isn't corrected for spin–orbit coupling.", "In our tests on UO₂, CeO₂ and CeF₃, the gap in r²SCAN+U was about 1 to 3 eV too narrow (against the measured gaps in Chen and Kaltsoyannis, J. Phys. Chem. C 126, 11426, 2022; Lukens et al., Chemical Science, 2023; and Itoh et al., Journal of Luminescence, 2009).", "With spin–orbit coupling a gap in r²SCAN+U is usually too narrow, so it needn't be nearer the real one than the gap without.", "r²SCAN+U can choose the wrong magnetic order, or give one to a crystal that really has none."], "caution": "Some of these results are doubtful; see the notes after them.", "values": {"formation_energy_eV_per_atom": -3.97, "energy_above_hull_meV_per_atom": 59, "band_gap_eV": 1.86, "gap_is_direct": false, "least_direct_gap_eV": 1.87, "density_g_per_cm3": 5.92, "volume_Å3_per_atom": 14.13, "magnetic_order": "ferrimagnetic", "kind_of_order_is_decided_in_this_method": false, "net_moment_μB_per_formula_unit": 5.0, "band_gap_with_spin_orbit_eV": 1.71, "dimensions_of_bonding": 3, "is_polar": false, "nearest_neighbours_Å": {"Li–F": 1.91, "Gd–F": 2.25, "U–F": 2.28}, "neighbours": {"Li": "4 F at 1.91 Å [LiF₄, with angles of 101 and 129°]", "Gd": "8 F (4 at 2.25 and 4 at 2.40 Å) [GdF₈ triangular dodecahedron]", "U": "8 F (4 at 2.28 and 4 at 2.31 Å) [UF₈ triangular dodecahedron]", "F1": "1 Li at 1.91 Å, 1 U at 2.31 Å and 1 Gd at 2.40 Å", "F2": "1 Gd at 2.25 Å and 1 U at 2.28 Å"}, "shortest_distances_of_other_pairs_Å": {"Li–U": 3.77, "Li–Gd": 3.82, "Gd–U": 3.82}, "lowest_mixture_of_other_formulas": [{"formula": "LiUF5", "space_group": "I4_1/a", "share_of_atoms": 0.636, "formation_energy_eV_per_atom": -3.801, "structure_is_from": "the Materials Project"}, {"formula": "GdF3", "space_group": "Pnma", "share_of_atoms": 0.364, "formation_energy_eV_per_atom": -4.427, "structure_is_by_analogy": true}], "energy_above_that_mixture_meV_per_atom": 59}, "structure": {"cell": {"a": 5.327, "c": 10.954}, "sites": [["Li", "2a", 0, 0, 0], ["Gd", "2c", 0, 0.5, 0.25], ["U", "2b", 0, 0, 0.5], ["F", "8g", 0.1598, 0.2803, 0.0756], ["F", "8g", 0.173, 0.8006, 0.6637]], "relaxed_in": "r²SCAN+U (U = 1 eV on uranium)", "before_relaxation": {"source": "a calculated one, made by putting other elements into a structure from the Materials Project or the Crystallography Open Database and relaxing it with the learned potential PET-OMat", "space_group": "I-4", "cell": {"a": 5.393, "c": 11.057}, "sites": [["Li", "2a", 0, 0, 0], ["Gd", "2c", 0, 0.5, 0.25], ["U", "2b", 0, 0, 0.5], ["F", "8g", 0.1659, 0.2778, 0.0769], ["F", "8g", 0.1749, 0.8044, 0.6613]]}}, "notes_on_the_results": {"notes": ["Through its 4 F, Li shares corners with 4 Gd and 4 U. Through its 8 F, Gd shares edges with 4 U, and corners with 4 Li. Through its 8 F, U shares edges with 4 Gd, and corners with 4 Li.", "The formation energy is relative to bcc Li, ferromagnetic hcp Gd, uranium's fitted energy and F₂'s fitted energy.", "The magnetic order is undecided, since the lowest states are too close to rank with confidence.", "A distortion to a lower symmetry strains the crystal by up to 0.6% and shifts atoms by up to 0.03 Å, which is averaged out in the structure that is given. Before that averaging, U has 8 F at 2.25 to 2.34 Å; Gd has 8 F at 2.23 to 2.41 Å.", "Occupations of the f shells' natural orbitals, out of 1 for each spin, with U = 1 eV on uranium: U, majority 0.99 × 2, 0.08, 0.06 × 2, 0.05, 0.04 and minority 0.07, 0.05 × 2, 0.04 × 2, 0.03 × 2. These 5f orbitals are found without spin–orbit coupling, which would mix them, so the real states are combinations of them.", "The electrons with a U may settle in several states, and this is the lowest that a search found in this cell. The orbitals with a U have less symmetry than the starting structure, and the atoms were free to follow.", "The band gap is indirect, from the zone-boundary point k = (0, 0, 1) to the zone-boundary point k = (0.5, 0.5, 0). Both edges of the gap belong to the minority spin. The least direct gap within one spin lies at the zone-boundary point k = (0.5, 0, 0.5). Here k is in the reciprocal axes of the conventional cell."]}, "run_times": {"relaxation_and_ground_state": ["The learned potential PET-OMat, first guess at the structure, which DFT may not use (11 atoms): 8 s on 4 vCPUs (Intel Xeon).", "r²SCAN+U single point, 13 runs (spin-polarised): from 23 s (11 atoms, 36 k-points, light settings) to 10 min (22 atoms, 3×3×3 k-mesh, light settings) on 4 vCPUs, summing to 43 min.", "r²SCAN+U single point, 3 runs (spin-polarised): from 91 s (22 atoms, 32 k-points, light settings) to 11 min (22 atoms, 120 k-points) on 16 vCPUs (Intel Xeon), summing to 16 min.", "r²SCAN+U single point, 2 runs (spin-polarised, light settings): 15 s (44 atoms, 16 k-points) and 80 s (22 atoms, 3×3×3 k-mesh) on one H100 GPU.", "r²SCAN+U relaxation (11 atoms, 75 k-points, spin-polarised, 7 steps): 3.6 min on 4 vCPUs (Intel Xeon Platinum 8488C).", "r²SCAN+U relaxation, 3 runs (spin-polarised): from 20 s (22 atoms, 36 k-points, 2 steps) to 3.9 min (22 atoms, 64 k-points, 9 steps) on one H100 GPU, summing to 4.8 min.", "r²SCAN+U relaxation, 4 runs (22 atoms, spin-polarised): from 3.0 min (64 k-points, 2 steps) to 52 min (120 k-points, 4 steps) on 16 vCPUs, summing to 82 min.", "r²SCAN+U relaxation, with its SCF unconverged, 2 runs (22 atoms, spin-polarised): 17 s (36 k-points) and 29 s (120 k-points) on one H100 GPU.", "r²SCAN+U relaxation, with its SCF unconverged, 2 runs (22 atoms, spin-polarised): 2.0 min (36 k-points) and 3.4 min (64 k-points) on 16 vCPUs (AMD EPYC).", "r²SCAN+U search for the lowest filling of the orbitals (22 atoms, 8 k-points, spin-polarised, light settings): 2.0 min on 4 vCPUs (AMD EPYC 9R45).", "r²SCAN+U single point with band energies (11 atoms, 294 k-points, bands at 199 k-points, spin-polarised): 18 s on one H100 GPU.", "r²SCAN+U single point with band energies (11 atoms, 294 k-points, bands at 40 k-points, spin-polarised): 2.8 min on 16 vCPUs (Intel Xeon).", "r²SCAN+U single point with band energies (11 atoms, 45 k-points, bands at 22 k-points, spin-polarised): 2.2 min on 4 vCPUs (Intel Xeon).", "r²SCAN+U+SOC single point with band energies, 2 runs (11 atoms, 45 k-points): 2.5 min (bands at 22 k-points) and 4.7 min (with a search for the band edges over many further k-points) on 16 vCPUs.", "Together these used 34 vCPU-hours and 7.5 min of an H100."]}}